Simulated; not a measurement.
{"formula": "AuSb2H4F16", "space_group": "P-1", "property": "phonon spectrum", "method": {"name": "harmonic phonons by finite displacements in r²SCAN+rVV10", "program": "The DFT code for the forces and phonopy 4.13 for the interpolation, with our own scripts for the force constants and sums", "known_error": "In our tests of r²SCAN on magnetic insulators, mostly with a U, the highest optical frequency at Γ, without any longitudinal shift, was typically 1% from the measured one and at worst 35% (17 crystals), and the entropy, which lacks the spins' part, up to 22% too low (4)."}, "notes": ["The force constants are from frozen waves at 8 distinct wavevectors, on a superlattice that is at least 10 Å across.", "The LO–TO splitting is from Born charges and ε∞ found by perturbation theory with PBEsol+U, on the crystal as relaxed in PBEsol+U, with a U of 2.5 eV on Au, so the longitudinal modes and the highest frequency are less sure than the rest.", "The optical frequencies at Γ are without the shift of the longitudinal modes.", "The sums over the modes are given whether or not the crystal survives to each temperature, and leave out anharmonicity, thermal expansion and the spins' part.", "The low modes, which move whole molecules or free atoms against one another, weren't tested against measurement.", "An instability between the calculated wavevectors could be missed, as could a weak one to a uniform strain.", "The Debye temperature is that of a Debye spectrum with the same mean frequency, and can lie far from the usual one, which rests on the sound waves.", "Wavevectors q are in the reciprocal axes of the conventional cell.", "The values leave out spin–orbit coupling.", "The remaining notes are on the crystal's structure and ground state.", "Without a U, the gap in r²SCAN+rVV10 of a compound with moments on an open d shell can be several times too narrow.", "With spin–orbit coupling a gap in r²SCAN+rVV10 is usually too narrow, so it needn't be nearer the real one than the gap without.", "r²SCAN+rVV10 can choose the wrong magnetic order, or give one to a crystal that really has none."], "caution": "Some of these results are doubtful; see the notes after them.", "values": {"has_imaginary_modes": false, "highest_frequency_cm-1": 3336, "optical_frequencies_at_gamma_cm-1": [37, 48, 52, 52, 61, 68, 68, 83, 86, 90, 104, 120, 125, 128, 135, 135, 141, 159, 174, 175, 184, 189, 201, 208, 218, 224, 250, 250, 258, 259, 264, 271, 273, 280, 284, 286, 304, 349, 367, 383, 473, 474, 484, 498, 556, 566, 609, 624, 633, 638, 648, 652, 661, 674, 685, 733, 738, 761, 923, 932, 1158, 1163, 2462, 2560, 3211, 3263], "highest_longitudinal_frequency_at_gamma_cm-1": 3336, "frequencies_at_zone_boundary_cm-1": {"q = (0, 0, 1/2)": [19, 25, 27, 40, 52, 52, 54, 64, 67, 71, 78, 86, 99, 104, 111, 116, 128, 135, 137, 149, 158, 172, 174, 181, 193, 205, 208, 212, 224, 252, 258, 261, 265, 268, 273, 279, 281, 282, 296, 304, 350, 367, 387, 474, 482, 495, 497, 556, 568, 609, 624, 634, 648, 653, 653, 662, 685, 686, 733, 761, 766, 924, 932, 1160, 1162, 2560, 2604, 3211, 3296], "q = (0, 1/2, 0)": [32, 43, 46, 47, 54, 60, 63, 68, 68, 74, 88, 91, 99, 108, 115, 117, 123, 132, 133, 147, 158, 169, 176, 181, 187, 203, 208, 221, 227, 247, 257, 260, 265, 270, 272, 274, 277, 284, 290, 306, 347, 368, 386, 476, 480, 486, 494, 560, 562, 621, 627, 641, 642, 649, 661, 669, 677, 705, 714, 753, 760, 928, 950, 1156, 1160, 2493, 2522, 3228, 3234], "q = (1/2, 1/2, 0)": [38, 44, 45, 53, 57, 59, 64, 70, 81, 82, 87, 99, 99, 107, 117, 121, 122, 124, 135, 149, 158, 170, 174, 182, 185, 208, 214, 216, 226, 251, 256, 264, 266, 270, 271, 273, 274, 275, 287, 312, 349, 363, 384, 473, 476, 493, 494, 561, 567, 622, 623, 641, 647, 657, 658, 671, 680, 686, 696, 749, 760, 922, 941, 1160, 1164, 2484, 2509, 3232, 3234], "q = (0, 1/2, 1/2)": [39, 40, 51, 52, 59, 62, 65, 66, 75, 80, 80, 90, 94, 97, 115, 119, 128, 128, 138, 144, 152, 174, 175, 181, 185, 200, 215, 218, 224, 257, 257, 260, 262, 265, 270, 271, 280, 291, 292, 304, 344, 368, 385, 469, 477, 496, 500, 558, 562, 621, 628, 641, 642, 648, 662, 668, 673, 707, 717, 752, 760, 926, 950, 1157, 1158, 2480, 2566, 3229, 3234], "q = (1/2, 0, 0)": [39, 44, 48, 48, 54, 61, 67, 72, 79, 84, 84, 90, 96, 107, 110, 113, 118, 126, 132, 142, 153, 173, 173, 176, 193, 204, 217, 219, 227, 243, 260, 260, 264, 267, 269, 276, 281, 286, 292, 306, 352, 364, 385, 471, 473, 491, 495, 559, 578, 614, 625, 628, 642, 647, 655, 664, 674, 699, 729, 740, 761, 922, 929, 1166, 1174, 2465, 2535, 3215, 3266], "q = (1/2, 0, 1/2)": [41, 47, 49, 52, 52, 61, 66, 75, 83, 86, 86, 92, 93, 101, 109, 112, 122, 123, 131, 138, 153, 171, 178, 181, 187, 206, 213, 215, 226, 253, 258, 262, 264, 267, 270, 276, 277, 279, 301, 319, 342, 363, 383, 470, 470, 498, 498, 566, 572, 614, 624, 632, 646, 647, 655, 663, 677, 682, 729, 747, 760, 923, 928, 1168, 1171, 2512, 2514, 3215, 3267], "q = (1/2, 1/2, 1/2)": [44, 48, 50, 53, 59, 60, 61, 64, 81, 89, 90, 92, 103, 105, 113, 117, 119, 126, 136, 149, 160, 170, 174, 180, 189, 209, 210, 214, 225, 248, 258, 260, 268, 269, 269, 273, 278, 288, 290, 309, 344, 362, 383, 467, 470, 498, 506, 555, 573, 619, 625, 641, 643, 658, 659, 674, 677, 686, 697, 749, 760, 922, 940, 1161, 1162, 2476, 2529, 3232, 3234]}, "dispersion_cm-1": {"(ζ, 0, 0)": {"ζ = 0": [0, 0, 0, 37, 48, 52, 52, 62, 68, 70, 83, 87, 90, 104, 120, 125, 129, 135, 135, 141, 159, 174, 175, 184, 189, 201, 212, 218, 224, 250, 251, 258, 263, 269, 273, 275, 280, 286, 290, 305, 351, 367, 387, 474, 483, 484, 498, 556, 567, 611, 624, 635, 645, 648, 652, 662, 685, 700, 733, 739, 761, 923, 933, 1158, 1175, 2465, 2560, 3211, 3272], "ζ = 1/4*": [22, 27, 34, 48, 52, 57, 60, 64, 70, 75, 81, 87, 96, 107, 116, 121, 122, 127, 135, 143, 156, 173, 175, 179, 192, 202, 216, 218, 225, 245, 257, 260, 264, 267, 272, 276, 280, 286, 291, 305, 352, 366, 386, 472, 477, 489, 496, 557, 573, 614, 625, 630, 643, 647, 654, 665, 678, 700, 731, 739, 761, 923, 931, 1162, 1175, 2465, 2546, 3213, 3269], "ζ = 1/2": [39, 44, 48, 48, 54, 61, 67, 72, 79, 84, 84, 90, 96, 107, 110, 113, 118, 126, 132, 142, 153, 173, 173, 176, 193, 204, 217, 219, 227, 243, 260, 260, 264, 267, 269, 276, 281, 286, 292, 306, 352, 364, 385, 471, 473, 491, 495, 559, 578, 614, 625, 628, 642, 647, 655, 664, 674, 699, 729, 740, 761, 922, 929, 1166, 1174, 2465, 2535, 3215, 3266]}, "(0, ζ, 0)": {"ζ = 0": [0, 0, 0, 37, 48, 52, 52, 62, 68, 68, 83, 87, 91, 104, 120, 125, 129, 135, 135, 142, 161, 174, 175, 185, 189, 201, 208, 218, 227, 250, 251, 258, 259, 271, 273, 279, 280, 286, 288, 305, 353, 367, 385, 474, 477, 484, 498, 556, 566, 624, 625, 637, 648, 652, 653, 668, 685, 696, 733, 746, 761, 923, 947, 1158, 1164, 2478, 2560, 3211, 3272], "ζ = 1/4*": [17, 25, 33, 49, 53, 54, 60, 62, 68, 71, 80, 90, 95, 106, 112, 127, 129, 132, 135, 144, 160, 170, 175, 183, 188, 202, 208, 220, 226, 247, 256, 259, 261, 271, 274, 276, 279, 281, 291, 305, 350, 368, 386, 474, 480, 485, 496, 557, 564, 622, 626, 638, 647, 648, 660, 667, 680, 701, 726, 744, 764, 926, 949, 1157, 1162, 2484, 2542, 3216, 3257], "ζ = 1/2": [32, 43, 46, 47, 54, 60, 63, 68, 68, 74, 88, 91, 99, 108, 115, 117, 123, 132, 133, 147, 158, 169, 176, 181, 187, 203, 208, 221, 227, 247, 257, 260, 265, 270, 272, 274, 277, 284, 290, 306, 347, 368, 386, 476, 480, 486, 494, 560, 562, 621, 627, 641, 642, 649, 661, 669, 677, 705, 714, 753, 760, 928, 950, 1156, 1160, 2493, 2522, 3228, 3234]}, "(0, 0, ζ)": {"ζ = 0": [0, 0, 0, 37, 48, 52, 53, 61, 68, 69, 83, 86, 94, 104, 120, 126, 129, 135, 135, 142, 159, 174, 175, 184, 189, 201, 212, 218, 224, 250, 255, 258, 262, 271, 273, 276, 280, 286, 294, 305, 351, 367, 386, 474, 484, 486, 500, 556, 568, 615, 624, 635, 648, 652, 659, 665, 685, 689, 733, 761, 792, 923, 942, 1158, 1164, 2560, 2644, 3211, 3318], "ζ = 1/4*": [5, 16, 25, 35, 46, 48, 59, 60, 67, 73, 77, 87, 96, 104, 116, 121, 129, 134, 136, 146, 158, 171, 176, 183, 191, 202, 209, 216, 223, 251, 257, 259, 263, 270, 273, 277, 280, 284, 295, 306, 349, 367, 387, 474, 482, 489, 500, 556, 569, 613, 624, 634, 648, 652, 658, 663, 685, 687, 734, 760, 780, 923, 937, 1159, 1163, 2559, 2626, 3211, 3307], "ζ = 1/2": [19, 25, 27, 40, 52, 52, 54, 64, 67, 71, 78, 86, 99, 104, 111, 116, 128, 135, 137, 149, 158, 172, 174, 181, 193, 205, 208, 212, 224, 252, 258, 261, 265, 268, 273, 279, 281, 282, 296, 304, 350, 367, 387, 474, 482, 495, 497, 556, 568, 609, 624, 634, 648, 653, 653, 662, 685, 686, 733, 761, 766, 924, 932, 1160, 1162, 2560, 2604, 3211, 3296]}}, "density_of_states": {"bin_width_cm-1": 200, "percent_of_modes": [36, 26, 9, 17, 3, 3, 0, 0, 0, 0, 0, 0, 3, 0, 0, 0, 3]}, "mean_frequency_cm-1": 498, "mean_frequency_by_element_cm-1": {"Au": 96, "Sb": 240, "H": 1481, "F": 310}, "debye_temperature_of_the_mean_frequency_K": 956, "widest_gap_cm-1": 1287, "branch_groups": [{"branches": 21, "range_cm-1": [0, 161], "kinetic_energy_percent": {"F": 71, "Sb": 15, "Au": 13}}, {"branches": 8, "range_cm-1": [167, 227], "kinetic_energy_percent": {"F": 96}}, {"branches": 11, "range_cm-1": [243, 319], "kinetic_energy_percent": {"F": 87, "Sb": 12}}, {"branches": 2, "range_cm-1": [342, 368], "kinetic_energy_percent": {"F": 90}}, {"branches": 1, "range_cm-1": [383, 392], "kinetic_energy_percent": {"F": 87}}, {"branches": 4, "range_cm-1": [463, 506], "kinetic_energy_percent": {"F": 95}}, {"branches": 2, "range_cm-1": [554, 578], "kinetic_energy_percent": {"F": 95}}, {"branches": 12, "range_cm-1": [600, 815], "kinetic_energy_percent": {"F": 59, "H": 32}}, {"branches": 2, "range_cm-1": [920, 952], "kinetic_energy_percent": {"H": 95}}, {"branches": 2, "range_cm-1": [1156, 1175], "kinetic_energy_percent": {"H": 96}}, {"branches": 2, "range_cm-1": [2462, 2660], "kinetic_energy_percent": {"H": 94}}, {"branches": 2, "range_cm-1": [3211, 3336], "kinetic_energy_percent": {"H": 95}}], "zero_point_energy_meV_per_atom": 92.7, "vibrational_free_energy_meV_per_atom": {"50 K": 92, "100 K": 89, "200 K": 76, "298 K": 55, "600 K": -42, "1000 K": -222}, "vibrational_entropy_J_per_K_mol_atoms": {"50 K": 3.3, "100 K": 8.3, "200 K": 16.8, "298 K": 23.4, "600 K": 37.4, "1000 K": 48.8}, "isochoric_heat_capacity_J_per_K_mol_atoms": {"50 K": 5.0, "100 K": 9.6, "200 K": 15.0, "298 K": 17.9, "600 K": 21.6, "1000 K": 23.1}, "isochoric_specific_heat_at_298_K_J_per_g_K": 0.551, "mean_on_site_force_constant_N_per_m": {"Au": 227, "Sb": 803, "H": 188, "F": 188}, "rms_displacement_along_one_axis_at_298_K_Å": null, "rms_displacement_along_one_axis_at_0_K_Å": null, "rms_displacement_by_axis_at_298_K_Å": null}, "structure": {"cell": {"a": 5.509, "b": 5.492, "c": 9.115, "alpha": 90.09, "beta": 84.5, "gamma": 87.93}, "sites": [["Au", "1a", 0, 0, 0], ["Sb", "2i", 0.4249, 0.2932, 0.7383], ["H", "2i", 0.0871, 0.2545, 0.462], ["H", "2i", 0.123, 0.2276, 0.2457], ["F", "2i", 0.0043, 0.7224, 0.6227], ["F", "2i", 0.1767, 0.233, 0.6109], ["F", "2i", 0.208, 0.1891, 0.1451], ["F", "2i", 0.1818, 0.4561, 0.8652], ["F", "2i", 0.3093, -0.0075, 0.8385], ["F", "2i", 0.3492, 0.6878, 0.1202], ["F", "2i", 0.3535, 0.9015, 0.3828], ["F", "2i", 0.4783, 0.4186, 0.3554]], "relaxed_in": "r²SCAN+rVV10", "starting_structure": "a measured one from the Crystallography Open Database"}, "ground_state": {"method": "r²SCAN+rVV10", "program": "dft", "energy_above_hull_meV_per_atom": 0, "magnetic_order": "ferromagnetic", "kind_of_order_is_decided_in_this_method": false}, "notes_on_the_results": {"notes": ["No mode is imaginary at the wavevectors that were calculated. Between them the interpolation dips to 8i cm⁻¹ in a few modes, which is probably its own error. Calculated directly at q = (1/8, 1/8, 1/8), where it gave 8i, the lowest mode is 13 cm⁻¹.", "The zone's boundary is listed only where a wave doubles the cell. The softest mode there has 38% of its kinetic energy on Au, 36% on F and 25% on Sb, and moves the atoms mostly along b.", "The displacements are unsettled and may be far off, and the sums at 50 to 200 K are less sure than the rest, since they rest on the longest waves, which the interpolation makes too soft.", "The forces are those of its calculated ferromagnetic order at 0 K.", "The dispersion's lines are in the reciprocal axes of the conventional cell, and run from Γ up to the wave that doubles the primitive cell. A point with * is interpolated, which is least sure for the lowest branches, and can make a real mode imaginary. At ζ = 0 the longitudinal modes have their shift for that direction. Here the interpolation may well make the lowest modes too soft.", "The remaining notes are on the crystal's structure and ground state.", "Its volume ends 8% smaller and its cell's b ends 6% shorter than in the measured structure from which it began. The calculation leaves out thermal and zero-point expansion.", "The magnetic order is undecided, since the lowest states are too close to rank with confidence.", "The gap depends on the order: in r²SCAN+rVV10 and on the same k-points, another state, with opposed spins and no net moment, has a gap that is 0.08 eV wider."]}, "run_times": {"this_property": ["r²SCAN+rVV10 single point, 361 runs (spin-polarised): from 14 s (23 atoms, 96 k-points) to 11 min (184 atoms, 12 k-points) on 16 vCPUs, summing to 7.5 h.", "PBEsol+U single point, 4 runs (23 atoms, spin-polarised): from 12 s (18 k-points, light settings) to 25 s (36 k-points) on 4 vCPUs (Intel Xeon), summing to 70 s.", "PBEsol+U search for the lowest filling of the orbitals, 2 runs (23 atoms, spin-polarised, light settings): 23 s (12 k-points) and 23 s (8 k-points) on 4 vCPUs (Intel Xeon).", "PBEsol+U relaxation, 3 runs (23 atoms, spin-polarised): from 8 s (32 k-points, 2 steps) to 58 s (36 k-points, 19 steps) on 16 vCPUs, summing to 87 s.", "PBEsol+U single point with band energies, 2 runs (23 atoms, 120 k-points, spin-polarised): 20 s (bands at 131 k-points) and 23 s (bands at 53 k-points) on 16 vCPUs (AMD EPYC).", "PBEsol+U DFPT permittivity and Born charges with their ground state (23 atoms, 48 k-points, further k-points of its own for the field's response, spin-polarised): 74 s on 16 vCPUs (Intel Xeon).", "phonopy, phonon spectrum and thermal properties from given force constants (23 atoms): 14 s on 4 vCPUs (AMD EPYC).", "phonopy, phonon density of states from given force constants (23 atoms): 13 s on 4 vCPUs (Intel Xeon).", "phonopy, phonon dispersion from given force constants (23 atoms): 2 s on 4 vCPUs (Intel Xeon).", "Together these used 122 vCPU-hours."]}}